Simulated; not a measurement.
{"formula": "Zr4CO", "space_group": "P2/m", "property": "electric field gradients and quadrupole couplings", "method": {"name": "r²SCAN", "program": "dft", "known_error": "In our tests on 74 crystals, none a known magnet or with a U, 83 quadrupole couplings lay typically 10% from the measured ones, but small ones can be far off, and in four salts with nearly degenerate d orbitals Fe's Mössbauer splittings were mostly 1.6 to 3 times too large."}, "notes": ["The gradients are for atoms at rest. Vzz is the tensor's principal value of largest size. A coupling is the size of eQVzz/h, for the isotope's tabulated quadrupole moment Q (Stone, IAEA, INDC(NDS)-0833, 2021). A site's number counts its element's sites in the structure's order.", "The gradients are those of the magnetic state, whose order, uneven filling of the orbitals or slight distortion can give a site a gradient or an asymmetry that the structure's symmetry forbids. Where it makes a site's atoms differ, the largest is given. An NQR line leaves out the hyperfine field of that order, which would split it."], "caution": "Some of these results are doubtful; see the notes after them.", "structure": {"cell": {"a": 5.304, "b": 3.318, "c": 5.691, "beta": 90.81}, "sites": [["Zr", "2m", 0.2469, 0, 0.6775], ["Zr", "2n", 0.2464, 0.5, 0.167], ["C", "1a", 0, 0, 0], ["O", "1f", 0, 0.5, 0.5]], "relaxed_in": "r²SCAN", "starting_structure": "a calculated one from the Alexandria database"}, "values": {"sites": {"Zr1": {"Vzz_1e21_V_per_m2": -7.9, "asymmetry": 0.45, "isotope": "91Zr", "quadrupole_coupling_size_MHz": 33.6, "highest_NQR_line_MHz": 9.72}, "Zr2": {"Vzz_1e21_V_per_m2": 6.48, "asymmetry": 0.28, "isotope": "91Zr", "quadrupole_coupling_size_MHz": 27.6, "highest_NQR_line_MHz": 8.15}, "C": {"Vzz_1e21_V_per_m2": 0.26, "asymmetry": 0.52}, "O": {"Vzz_1e21_V_per_m2": 1.3, "asymmetry": 0.57, "Vzz_axis": "along b", "isotope": "17O", "quadrupole_coupling_size_MHz": 0.804, "highest_NQR_line_MHz": 0.228}}}, "ground_state": {"method": "r²SCAN", "program": "dft", "energy_above_hull_meV_per_atom": 68, "magnetic_order": "ferromagnetic", "kind_of_order_is_decided_in_this_method": false}, "notes_on_the_results": {"notes": ["By Löwdin's projections, O's p orbital along the axis of Vzz holds 1.64 electrons, and the two across it 1.65 each on average. These counts move charge from anions to cations, so they compare only between sites with like neighbours, and to about 0.03 electron. In our tests an imbalance of under 0.2 electron followed the gradient poorly.", "At Zr1, Zr2 and C, a coarser mesh of k-points may change the gradient by up to a quarter, or by 0.04 × 10²¹ V/m² where it is small.", "The remaining notes are on the crystal's structure and ground state.", "The magnetic order is undecided, since the lowest states are too close to rank with confidence. DFT often gives a metal weak moments that the real one lacks, so this one's may not be real."]}, "run_times": {"this_property": ["r²SCAN single point with electric field gradients, 2 runs (6 atoms, spin-polarised): 53 s (1,848 k-points) and 89 s (3,740 k-points) on 16 vCPUs (AMD EPYC).", "r²SCAN single point (6 atoms, 900 k-points, spin-polarised): 33 s on 16 vCPUs (AMD EPYC).", "Together these used 47 vCPU-minutes."]}}